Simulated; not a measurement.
{"formula": "Lu2CdSe4", "space_group": "Fd-3m", "property": "relaxed structure and formation energy", "method": {"name": "r²SCAN+rVV10", "program": "dft", "known_error": "On compounds with a large volume per atom in our tests, it missed measured formation enthalpies by 0.06 eV per atom and volumes by 1.7% on average. Its competing phases and elements may have used any of our builds. Put on one zero, their energies agreed within 0.13 meV per atom in nine of ten, but about one magnetic run in fifty ended in another state."}, "notes": ["A learned potential took the relaxation's first steps, and DFT finished it. No distortion of lower symmetry was looked for, except any that an order of spins or orbitals brings, so the crystal may be unstable against one.", "The hull is built from a list of measured and predicted phases of these elements, in the same method. Most of those were relaxed by a learned potential and then loosely by DFT, which in a few left the potential's cell as it was.", "The formation energy is relative to hcp Lu (ferromagnetic in r²SCAN+rVV10, unlike the real metal; the moments lower that metal by about 25 meV per Lu atom), hcp Cd and trigonal Se.", "Our list of phases has no other structure of this formula, so none was compared."], "caution": "Some of these results are doubtful; see the notes after them.", "structure": {"origin_choice": 2, "cell": {"a": 11.498}, "sites": [["Lu", "16c", 0, 0, 0], ["Cd", "8b", 0.375, 0.375, 0.375], ["Se", "32e", 0.2426, 0.2426, 0.2426]], "relaxed_in": "r²SCAN+rVV10", "before_relaxation": {"source": "a calculated one from the Materials Project", "space_group": "Fd-3m", "origin_choice": 2, "cell": {"a": 11.541}, "sites": [["Lu", "16c", 0, 0, 0], ["Cd", "8b", 0.375, 0.375, 0.375], ["Se", "32e", 0.242, 0.242, 0.242]]}}, "values": {"formation_energy_eV_per_atom": -1.709, "energy_above_hull_meV_per_atom": 0, "cohesive_energy_eV_per_atom": 4.75, "band_gap_eV": 1.05, "gap_is_direct": true, "least_direct_gap_eV": 1.05, "density_g_per_cm3": 6.8, "volume_Å3_per_atom": 27.15, "magnetic_order": "none", "dimensions_of_bonding": 3, "is_polar": false, "nearest_neighbours_Å": {"Cd–Se": 2.64, "Lu–Se": 2.79}, "neighbours": {"Lu": "6 Se at 2.79 Å [LuSe₆ octahedron, angles 86 to 94°]", "Cd": "4 Se at 2.64 Å [CdSe₄ tetrahedron]", "Se": "1 Cd at 2.64 Å and 3 Lu at 2.79 Å"}, "lowest_mixture_of_other_formulas": [{"formula": "Lu2Se3", "space_group": "Fddd", "share_of_atoms": 0.714, "formation_energy_eV_per_atom": -2.095, "structure_is_from": "the Materials Project"}, {"formula": "CdSe", "space_group": "P6_3mc", "share_of_atoms": 0.286, "formation_energy_eV_per_atom": -0.726, "structure_is_from": "the Materials Project"}], "energy_above_that_mixture_meV_per_atom": -5}, "measured": ["Measured: density 6.7 g/cm³ (spinel).", "Measured: density 6.76 g/cm³ (spinel, X-ray density)."], "notes_on_the_results": {"notes": ["Through its 6 Se, Lu shares edges with 6 Lu, and corners with 6 Cd. Through its 4 Se, Cd shares corners with 12 Lu.", "The relaxed crystal is itself among the listed phases, one from the Materials Project, and the Materials Project or the COD lists a sample in its space group.", "No moments survive from a start with parallel spins.", "The band gap is direct, at Γ.", "At its size, the gap in r²SCAN+rVV10 is typically 20 to 40% too narrow, by our tests, and can be under half the real one."]}, "run_times": {"relaxation_and_ground_state": ["r²SCAN+rVV10 single point, 2 runs (14 atoms): 16 s (5×5×5 k-mesh) and 18 s (3×3×3 k-mesh, spin-polarised) on 4 vCPUs (AMD EPYC).", "r²SCAN+rVV10 relaxation (14 atoms, 3×3×3 k-mesh, 4 steps): 15 s on 4 vCPUs (AMD EPYC).", "r²SCAN+rVV10 single point with band energies, 2 runs (14 atoms, 3×3×3 k-mesh): 12 s (bands at 2 k-points) and 22 s (bands at 22 k-points) on 4 vCPUs (AMD EPYC).", "Together these used 5.5 vCPU-minutes."]}}